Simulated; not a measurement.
{"material": "amorphous Sn₀.₉La₀.₁O₁.₉₅ on SiGe", "family": "amorphous insulators on silicon, germanium and other cubic channels", "design": {"channel": "SiGe", "host": "Sn", "guest": "La", "share": 0.1, "nitrogen": 0}, "what": "one periodic stack of amorphous Sn₀.₉La₀.₁O₁.₉₅ and SiGe(001), with two interfaces", "formula": "La4Sn38Ge44O98Si44", "method": "A stack is periodic, with two abrupt interfaces on SiGe(001), and has no native oxide, interlayer, hydrogen or fixed charge. The insulator has just enough extra anions to take the electrons of the faces' cut bonds. The channel is an unstrained, ordered cell of eight atoms, and not a random alloy. The insulator was melted and quenched between the faces by the learned potential PET-MAD, with every mass set to 25 u, under restraints that keep the channel whole, its back bonds free of anions, the anions apart and the film unpolarised. Then r²SCAN relaxed it for up to about eight steps at one k-point, with the channel's inner planes held, and lined up the two sides by the potentials at their atoms. The insulator's edges are medians over 6 cells of the glass alone, which PET-MAD quenched and r²SCAN relaxed. They are from PBE0 with 1/ε∞ of exact exchange, in one snapshot of PET-MAD's zero-point and 300 K vibrations. The channel's edges are HSE06's at r²SCAN's lattice, with the valence edge raised as spin–orbit coupling raises r²SCAN's. The code is our DFT code, but for the channel's lattice and spin–orbit shift and the glass's ε∞, which are VASP's.", "check_against_measurements": {"summary": "This method failed its check, against internal photoemission from one group on 12 channels and photoemission from seven groups on silicon. Between channels, a change in the insulator's conduction edge over the channel's valence edge was 0.68 eV off (root mean square), where 0.5 was allowed and predicting no change gives 0.70. A change of insulator was 0.69 eV off for electrons, against 0.64, and 0.87 for holes, against 0.92. Without silica, both were about twice as far off as predicting no change. Against internal photoemission, the conduction edges of insulators other than silica lay 0.5 eV too low on silicon, on average, and 0.5 eV too high on germanium. Barriers for holes were 0.7 eV too high on average, and Al₂O₃'s and HfO₂'s on silicon 0.9 to 2.3 eV too high. Nine of the alloy channels weren't compared, SiGe among them. The channel's gap, which the barrier for electrons subtracts, is unchecked, as are the density, the permittivity and the bonds.", "properties": {}}, "caveats": ["The potential feels no long-range field, and it sets where the ions near the interface end up, and so the interface's dipole. Melting eight pairs again in r²SCAN moved their mean barriers by up to 0.7 eV, and the standard errors leave that out.", "A stack has a gap if r²SCAN gives it over 0.3 eV at its one k-point. The others are averaged in, and the mean is unsound if they are the majority.", "By our own rule, a cell is partly crystallised if its cations' strongest Bragg peak is over half a perfect crystal's. Glassy ones have 0.15 to 0.4 of it, and some lie between.", "The hybrid's gaps of these glasses can miss those of real films by about 2 eV either way. Silica's is 9.9 eV against a measured 8.9 (Afanas'ev and Stesmans, 2000)."], "this_stack": {"electron_barrier_ev": -1.302, "hole_barrier_ev": 3.782, "r2scan_gap_at_one_k_point_ev": 0.348}, "mean_of_all_stacks": {"electron_barrier_ev": -0.892, "hole_barrier_ev": 3.372, "percent_with_a_gap": 50.0}, "partly_crystallised": false, "strongest_bragg_peak_of_the_cations": 0.194, "mean_atom_of_the_channel_faces": {"bonds_to_insulator_anions": 2.25, "bonds_to_insulator_cations": 0.0, "bonds_along_the_face": 0.0, "share_with_under_four_bonds": 0.0}, "largest_force_left_ev_angstrom": 0.278, "quench_ps": 14.1, "structure_from_learned_potential": {"lattice_angstrom": [[11.106, 0.0, 0.0], [0.0, 11.106, 0.0], [0.0, 0.0, 32.632]], "sites_fractional": [["Si", 0.9823, 0.979, 0.4188], ["Ge", 0.2727, 0.2786, 0.4251], ["Si", 0.0155, 0.5027, 0.4297], ["Ge", 0.219, 0.7287, 0.4323], ["Si", 0.5418, 0.0009, 0.4444], ["Ge", 0.7198, 0.2229, 0.4199], ["Si", 0.4843, 0.488, 0.4271], ["Ge", 0.7707, 0.772, 0.4256], ["Si", 0.1197, 0.3748, 0.3825], ["Ge", 0.3852, 0.1295, 0.3842], ["Si", 0.1212, 0.865, 0.3813], ["Ge", 0.3707, 0.6231, 0.3846], ["Si", 0.6184, 0.3817, 0.3825], ["Ge", 0.8692, 0.1158, 0.3785], ["Si", 0.6091, 0.8754, 0.3865], ["Ge", 0.8835, 0.6201, 0.3856], ["Si", 0.9994, 0.247, 0.3408], ["Ge", 0.2491, 0.9981, 0.3424], ["Si", 0.0007, 0.7441, 0.3399], ["Ge", 0.2454, 0.5, 0.3405], ["Si", 0.5049, 0.253, 0.3396], ["Ge", 0.7363, 0.9912, 0.3397], ["Si", 0.4981, 0.7466, 0.3423], ["Ge", 0.7494, 0.503, 0.3419], ["Si", 0.1223, 0.125, 0.2978], ["Ge", 0.3778, 0.375, 0.2978], ["Si", 0.1223, 0.625, 0.2978], ["Ge", 0.3778, 0.875, 0.2978], ["Si", 0.6223, 0.125, 0.2978], ["Ge", 0.8778, 0.375, 0.2978], ["Si", 0.6223, 0.625, 0.2978], ["Ge", 0.8778, 0.875, 0.2978], ["Si", 0.0027, 0.0, 0.2553], ["Ge", 0.2472, 0.25, 0.2553], ["Si", 0.0027, 0.5, 0.2553], ["Ge", 0.2472, 0.75, 0.2553], ["Si", 0.5027, 0.0, 0.2553], ["Ge", 0.7472, 0.25, 0.2553], ["Si", 0.5027, 0.5, 0.2553], ["Ge", 0.7472, 0.75, 0.2553], ["Si", 0.1223, 0.375, 0.2127], ["Ge", 0.3778, 0.125, 0.2127], ["Si", 0.1223, 0.875, 0.2127], ["Ge", 0.3778, 0.625, 0.2127], ["Si", 0.6223, 0.375, 0.2127], ["Ge", 0.8778, 0.125, 0.2127], ["Si", 0.6223, 0.875, 0.2127], ["Ge", 0.8778, 0.625, 0.2127], ["Si", 0.0027, 0.25, 0.1702], ["Ge", 0.2472, 0.0, 0.1702], ["Si", 0.0027, 0.75, 0.1702], ["Ge", 0.2472, 0.5, 0.1702], ["Si", 0.5027, 0.25, 0.1702], ["Ge", 0.7472, 0.0, 0.1702], ["Si", 0.5027, 0.75, 0.1702], ["Ge", 0.7472, 0.5, 0.1702], ["Si", 0.1223, 0.125, 0.1276], ["Ge", 0.3778, 0.375, 0.1276], ["Si", 0.1223, 0.625, 0.1276], ["Ge", 0.3778, 0.875, 0.1276], ["Si", 0.6223, 0.125, 0.1276], ["Ge", 0.8778, 0.375, 0.1276], ["Si", 0.6223, 0.625, 0.1276], ["Ge", 0.8778, 0.875, 0.1276], ["Si", 0.0003, 0.0047, 0.0822], ["Ge", 0.2427, 0.2544, 0.0852], ["Si", 0.0024, 0.4989, 0.0828], ["Ge", 0.2489, 0.7518, 0.084], ["Si", 0.5055, 0.0004, 0.0829], ["Ge", 0.7484, 0.2468, 0.0829], ["Si", 0.4996, 0.5036, 0.0846], ["Ge", 0.754, 0.7414, 0.0844], ["Si", 0.1091, 0.3609, 0.0395], ["Ge", 0.3838, 0.1407, 0.0439], ["Si", 0.1326, 0.8833, 0.0405], ["Ge", 0.3785, 0.6301, 0.0397], ["Si", 0.6151, 0.3736, 0.0429], ["Ge", 0.8855, 0.1363, 0.0353], ["Si", 0.6305, 0.868, 0.0418], ["Ge", 0.8912, 0.6324, 0.0374], ["Si", 0.0258, 0.2248, 0.9784], ["Ge", 0.2516, 0.0331, 0.9991], ["Si", 0.9936, 0.8019, 0.9649], ["Ge", 0.2543, 0.4812, 0.0009], ["Si", 0.4733, 0.2851, 0.9984], ["Ge", 0.7565, 0.9865, 0.995], ["Si", 0.5283, 0.7348, 0.9981], ["Ge", 0.74, 0.5075, 0.0037], ["O", 0.6714, 0.9298, 0.8273], ["Sn", 0.0503, 0.471, 0.596], ["O", 0.1388, 0.5835, 0.6414], ["Sn", 0.4019, 0.2997, 0.7882], ["O", 0.6438, 0.9638, 0.4765], ["Sn", 0.1356, 0.5292, 0.8197], ["O", 0.3336, 0.0345, 0.7117], ["Sn", 0.8679, 0.3288, 0.5088], ["O", 0.1078, 0.8183, 0.6389], ["O", 0.4817, 0.7845, 0.9547], ["O", 0.1106, 0.0483, 0.8647], ["Sn", 0.7253, 0.0215, 0.5913], ["Sn", 0.7043, 0.3573, 0.5869], ["O", 0.2173, 0.2572, 0.4742], ["Sn", 0.3752, 0.4366, 0.5957], ["Sn", 0.6307, 0.577, 0.9195], ["La", 0.7426, 0.2543, 0.9188], ["O", 0.2047, 0.3669, 0.5911], ["O", 0.1406, 0.1319, 0.976], ["Sn", 0.1974, 0.079, 0.7535], ["O", 0.5556, 0.4724, 0.7048], ["O", 0.6538, 0.5347, 0.5836], ["Sn", 0.4481, 0.8196, 0.7315], ["O", 0.1194, 0.6222, 0.5624], ["Sn", 0.1383, 0.4103, 0.909], ["Sn", 0.9521, 0.1779, 0.8339], ["O", 0.0613, 0.7859, 0.0089], ["Sn", 0.6845, 0.8459, 0.5188], ["Sn", 0.2298, 0.7109, 0.6058], ["O", 0.4764, 0.9547, 0.7724], ["O", 0.5747, 0.7021, 0.7112], ["O", 0.4695, 0.4662, 0.7996], ["Sn", 0.3064, 0.8834, 0.5011], ["O", 0.3898, 0.6167, 0.6089], ["O", 0.9025, 0.4153, 0.5631], ["O", 0.9191, 0.3084, 0.7247], ["O", 0.8149, 0.9145, 0.5523], ["O", 0.7408, 0.1882, 0.5717], ["O", 0.2687, 0.8097, 0.8699], ["O", 0.3962, 0.2978, 0.8493], ["Sn", 0.4366, 0.4697, 0.8634], ["O", 0.7964, 0.2249, 0.4662], ["Sn", 0.4925, 0.0679, 0.9279], ["O", 0.5656, 0.7194, 0.5381], ["O", 0.8312, 0.0764, 0.7935], ["O", 0.7356, 0.6834, 0.8879], ["O", 0.1119, 0.6024, 0.4484], ["O", 0.7499, 0.4606, 0.9504], ["Sn", 0.0194, 0.6994, 0.5113], ["La", 0.6732, 0.5975, 0.6526], ["O", 0.3373, 0.3647, 0.6558], ["O", 0.6158, 0.7912, 0.6312], ["O", 0.3842, 0.3875, 0.4376], ["O", 0.5591, 0.5427, 0.4647], ["La", 0.4587, 0.8633, 0.8354], ["O", 0.8772, 0.7134, 0.8148], ["O", 0.974, 0.8472, 0.872], ["O", 0.4548, 0.7089, 0.7817], ["Sn", 0.1904, 0.2578, 0.6519], ["O", 0.8872, 0.8824, 0.4371], ["O", 0.5277, 0.2273, 0.9562], ["O", 0.2057, 0.0917, 0.6336], ["O", 0.3437, 0.8462, 0.6314], ["O", 0.5554, 0.9373, 0.699], ["O", 0.7929, 0.2669, 0.8436], ["O", 0.1461, 0.8072, 0.4815], ["O", 0.9903, 0.2108, 0.5272], ["Sn", 0.6819, 0.1195, 0.8278], ["O", 0.3308, 0.794, 0.5548], ["O", 0.6048, 0.1391, 0.8824], ["O", 0.0978, 0.8833, 0.9402], ["O", 0.2374, 0.9216, 0.7889], ["O", 0.5904, 0.422, 0.8907], ["Sn", 0.888, 0.3997, 0.6758], ["O", 0.0879, 0.2942, 0.8551], ["O", 0.9327, 0.1491, 0.9463], ["O", 0.0186, 0.6914, 0.7253], ["Sn", 0.1209, 0.1323, 0.5003], ["O", 0.4256, 0.4546, 0.5382], ["Sn", 0.2574, 0.1748, 0.8647], ["O", 0.9469, 0.4426, 0.4679], ["O", 0.789, 0.8206, 0.7418], ["O", 0.4119, 0.2605, 0.7297], ["Sn", 0.0697, 0.334, 0.7545], ["O", 0.713, 0.5531, 0.7827], ["Sn", 0.7179, 0.8733, 0.6837], ["Sn", 0.5783, 0.5368, 0.5258], ["Sn", 0.5069, 0.0923, 0.7319], ["Sn", 0.5062, 0.3225, 0.6776], ["O", 0.4069, 0.997, 0.4628], ["Sn", 0.1291, 0.8733, 0.839], ["Sn", 0.9091, 0.6777, 0.8797], ["O", 0.5884, 0.1695, 0.6843], ["O", 0.3857, 0.0432, 0.8759], ["Sn", 0.1336, 0.8072, 0.7512], ["O", 0.5771, 0.1345, 0.4259], ["O", 0.2786, 0.7891, 0.7113], ["O", 0.0626, 0.0559, 0.4497], ["O", 0.0125, 0.9025, 0.79], ["O", 0.7699, 0.0103, 0.6486], ["O", 0.2132, 0.5361, 0.9494], ["O", 0.3464, 0.9857, 0.9568], ["Sn", 0.4839, 0.8029, 0.5912], ["O", 0.5623, 0.1843, 0.7856], ["O", 0.3565, 0.7583, 0.4593], ["Sn", 0.8296, 0.8911, 0.7977], ["O", 0.6672, 0.0349, 0.952], ["O", 0.026, 0.5399, 0.8709], ["O", 0.8795, 0.8996, 0.9622], ["O", 0.29, 0.1577, 0.7998], ["O", 0.7438, 0.7268, 0.4771], ["O", 0.2234, 0.0189, 0.5281], ["O", 0.6228, 0.6243, 0.9815], ["Sn", 0.9811, 0.002, 0.9139], ["Sn", 0.2295, 0.9427, 0.6674], ["O", 0.2555, 0.5054, 0.8658], ["O", 0.6954, 0.3895, 0.5229], ["O", 0.5274, 0.3447, 0.6138], ["O", 0.1483, 0.7024, 0.8036], ["O", 0.106, 0.961, 0.7148], ["O", 0.9654, 0.6817, 0.9396], ["O", 0.9134, 0.5435, 0.6325], ["O", 0.055, 0.1728, 0.7823], ["O", 0.0225, 0.3509, 0.9514], ["O", 0.8649, 0.0707, 0.8749], ["O", 0.1659, 0.2316, 0.7138], ["O", 0.5735, 0.9462, 0.5641], ["O", 0.2549, 0.274, 0.9147], ["O", 0.7358, 0.3697, 0.6478], ["La", 0.289, 0.746, 0.9344], ["Sn", 0.9937, 0.6864, 0.6637], ["O", 0.4708, 0.6318, 0.8897], ["Sn", 0.8659, 0.6169, 0.7615], ["O", 0.3793, 0.3884, 0.9843], ["O", 0.995, 0.4889, 0.7809], ["O", 0.2201, 0.4087, 0.7805], ["Sn", 0.5578, 0.5728, 0.7574], ["O", 0.8358, 0.5526, 0.7051], ["O", 0.0283, 0.3351, 0.6419], ["O", 0.832, 0.7582, 0.6573]]}, "structure_after_r2scan": {"lattice_angstrom": [[11.106, 0.0, 0.0], [0.0, 11.106, 0.0], [0.0, 0.0, 32.632]], "sites_fractional": [["Si", 0.9838, 0.9789, 0.4224], ["Ge", 0.2766, 0.2846, 0.4278], ["Si", 0.0248, 0.5101, 0.4301], ["Ge", 0.2355, 0.7214, 0.4247], ["Si", 0.5453, 0.0046, 0.4462], ["Ge", 0.724, 0.222, 0.4222], ["Si", 0.4905, 0.4853, 0.4268], ["Ge", 0.7744, 0.7739, 0.4276], ["Si", 0.1234, 0.3764, 0.383], ["Ge", 0.3732, 0.1356, 0.3829], ["Si", 0.1214, 0.8667, 0.3839], ["Ge", 0.3804, 0.6175, 0.3826], ["Si", 0.6239, 0.3782, 0.384], ["Ge", 0.8725, 0.1154, 0.381], ["Si", 0.613, 0.8779, 0.3875], ["Ge", 0.8844, 0.6208, 0.3864], ["Si", 0.0003, 0.2471, 0.3415], ["Ge", 0.2468, 0.9971, 0.3424], ["Si", 0.002, 0.7465, 0.3406], ["Ge", 0.2474, 0.499, 0.3395], ["Si", 0.5054, 0.2526, 0.3407], ["Ge", 0.7395, 0.9935, 0.3403], ["Si", 0.5015, 0.7498, 0.342], ["Ge", 0.7498, 0.5022, 0.3419], ["Si", 0.1223, 0.125, 0.2978], ["Ge", 0.3778, 0.375, 0.2978], ["Si", 0.1223, 0.625, 0.2978], ["Ge", 0.3778, 0.875, 0.2978], ["Si", 0.6223, 0.125, 0.2978], ["Ge", 0.8778, 0.375, 0.2978], ["Si", 0.6223, 0.625, 0.2978], ["Ge", 0.8778, 0.875, 0.2978], ["Si", 0.0027, 0.0, 0.2553], ["Ge", 0.2472, 0.25, 0.2553], ["Si", 0.0027, 0.5, 0.2553], ["Ge", 0.2472, 0.75, 0.2553], ["Si", 0.5027, 0.0, 0.2553], ["Ge", 0.7472, 0.25, 0.2553], ["Si", 0.5027, 0.5, 0.2553], ["Ge", 0.7472, 0.75, 0.2553], ["Si", 0.1223, 0.375, 0.2127], ["Ge", 0.3778, 0.125, 0.2127], ["Si", 0.1223, 0.875, 0.2127], ["Ge", 0.3778, 0.625, 0.2127], ["Si", 0.6223, 0.375, 0.2127], ["Ge", 0.8778, 0.125, 0.2127], ["Si", 0.6223, 0.875, 0.2127], ["Ge", 0.8778, 0.625, 0.2127], ["Si", 0.0027, 0.25, 0.1702], ["Ge", 0.2472, 0.0, 0.1702], ["Si", 0.0027, 0.75, 0.1702], ["Ge", 0.2472, 0.5, 0.1702], ["Si", 0.5027, 0.25, 0.1702], ["Ge", 0.7472, 0.0, 0.1702], ["Si", 0.5027, 0.75, 0.1702], ["Ge", 0.7472, 0.5, 0.1702], ["Si", 0.1223, 0.125, 0.1276], ["Ge", 0.3778, 0.375, 0.1276], ["Si", 0.1223, 0.625, 0.1276], ["Ge", 0.3778, 0.875, 0.1276], ["Si", 0.6223, 0.125, 0.1276], ["Ge", 0.8778, 0.375, 0.1276], ["Si", 0.6223, 0.625, 0.1276], ["Ge", 0.8778, 0.875, 0.1276], ["Si", 0.0018, 0.0031, 0.081], ["Ge", 0.2435, 0.2537, 0.0857], ["Si", 0.9986, 0.5008, 0.0829], ["Ge", 0.2494, 0.7515, 0.0849], ["Si", 0.5048, 0.9998, 0.0851], ["Ge", 0.7491, 0.2492, 0.0839], ["Si", 0.5007, 0.5024, 0.0865], ["Ge", 0.75, 0.7428, 0.0851], ["Si", 0.109, 0.3623, 0.04], ["Ge", 0.3944, 0.1446, 0.0464], ["Si", 0.148, 0.8892, 0.0397], ["Ge", 0.376, 0.6214, 0.0426], ["Si", 0.6258, 0.3862, 0.0442], ["Ge", 0.8782, 0.1357, 0.0357], ["Si", 0.6195, 0.8657, 0.0437], ["Ge", 0.9002, 0.6502, 0.0392], ["Si", 0.0269, 0.2262, 0.9835], ["Ge", 0.2669, 0.0451, 0.999], ["Si", 0.0, 0.8273, 0.9679], ["Ge", 0.2629, 0.4683, 0.0032], ["Si", 0.4903, 0.2865, 0.0024], ["Ge", 0.7519, 0.978, 0.9995], ["Si", 0.5082, 0.7342, 0.0007], ["Ge", 0.7437, 0.5311, 0.0063], ["O", 0.6912, 0.9521, 0.8302], ["Sn", 0.057, 0.4854, 0.5964], ["O", 0.1472, 0.5998, 0.6429], ["Sn", 0.4055, 0.3195, 0.7874], ["O", 0.6514, 0.9717, 0.4778], ["Sn", 0.1421, 0.5375, 0.8229], ["O", 0.3434, 0.048, 0.7132], ["Sn", 0.8782, 0.3373, 0.5086], ["O", 0.1183, 0.8351, 0.6374], ["O", 0.4298, 0.7756, 0.9618], ["O", 0.1617, 0.0485, 0.864], ["Sn", 0.7359, 0.037, 0.5886], ["Sn", 0.7185, 0.3745, 0.586], ["O", 0.2157, 0.2676, 0.4764], ["Sn", 0.3892, 0.4492, 0.5957], ["Sn", 0.6448, 0.5954, 0.92], ["La", 0.7795, 0.2851, 0.919], ["O", 0.2154, 0.3826, 0.5924], ["O", 0.1533, 0.1494, 0.981], ["Sn", 0.2028, 0.0926, 0.753], ["O", 0.5669, 0.4846, 0.7045], ["O", 0.6645, 0.5499, 0.5827], ["Sn", 0.4593, 0.832, 0.7319], ["O", 0.1235, 0.6334, 0.5641], ["Sn", 0.1424, 0.4027, 0.9087], ["Sn", 0.9444, 0.2407, 0.8249], ["O", 0.0955, 0.7922, 0.0046], ["Sn", 0.6911, 0.8537, 0.519], ["Sn", 0.2385, 0.7222, 0.6054], ["O", 0.4956, 0.9606, 0.774], ["O", 0.5886, 0.7168, 0.7119], ["O", 0.4891, 0.4773, 0.8001], ["Sn", 0.2948, 0.8901, 0.5017], ["O", 0.3976, 0.6276, 0.61], ["O", 0.909, 0.4228, 0.5649], ["O", 0.9308, 0.3244, 0.7259], ["O", 0.8223, 0.9209, 0.5526], ["O", 0.75, 0.2041, 0.5714], ["O", 0.2824, 0.8161, 0.8685], ["O", 0.4153, 0.3086, 0.8501], ["Sn", 0.4538, 0.4844, 0.8627], ["O", 0.801, 0.2297, 0.4689], ["Sn", 0.5225, 0.0752, 0.9313], ["O", 0.5704, 0.7312, 0.5396], ["O", 0.8359, 0.1079, 0.7954], ["O", 0.7484, 0.7081, 0.8909], ["O", 0.1206, 0.6134, 0.4472], ["O", 0.764, 0.4856, 0.9526], ["Sn", 0.0196, 0.7059, 0.5106], ["La", 0.6838, 0.6131, 0.6516], ["O", 0.3531, 0.3743, 0.6555], ["O", 0.6212, 0.8039, 0.6317], ["O", 0.388, 0.3915, 0.4416], ["O", 0.5616, 0.5519, 0.4635], ["La", 0.4894, 0.8497, 0.8387], ["O", 0.8829, 0.7443, 0.8137], ["O", 0.9885, 0.8871, 0.8708], ["O", 0.4657, 0.7159, 0.7813], ["Sn", 0.2024, 0.2734, 0.6491], ["O", 0.8869, 0.885, 0.4423], ["O", 0.5632, 0.2263, 0.9636], ["O", 0.2223, 0.1061, 0.6331], ["O", 0.3563, 0.8559, 0.633], ["O", 0.5575, 0.9526, 0.6977], ["O", 0.78, 0.2995, 0.8422], ["O", 0.1249, 0.8387, 0.4935], ["O", 0.9968, 0.2201, 0.5303], ["Sn", 0.6825, 0.1402, 0.83], ["O", 0.3341, 0.8079, 0.5567], ["O", 0.6414, 0.1545, 0.8896], ["O", 0.0976, 0.9189, 0.9442], ["O", 0.249, 0.9338, 0.7859], ["O", 0.5969, 0.4369, 0.8962], ["Sn", 0.8955, 0.4148, 0.6768], ["O", 0.0657, 0.3687, 0.8512], ["O", 0.9401, 0.1333, 0.9531], ["O", 0.0225, 0.7081, 0.7239], ["Sn", 0.1243, 0.1382, 0.5021], ["O", 0.4399, 0.4673, 0.539], ["Sn", 0.3076, 0.1604, 0.8628], ["O", 0.9606, 0.4503, 0.4694], ["O", 0.7925, 0.8654, 0.7389], ["O", 0.4246, 0.2745, 0.7297], ["Sn", 0.0914, 0.3589, 0.7492], ["O", 0.7231, 0.5788, 0.7858], ["Sn", 0.7218, 0.894, 0.6812], ["Sn", 0.5901, 0.5504, 0.5236], ["Sn", 0.5142, 0.1035, 0.7338], ["Sn", 0.5228, 0.3324, 0.6772], ["O", 0.4129, 0.9901, 0.4655], ["Sn", 0.1462, 0.8814, 0.8355], ["Sn", 0.9199, 0.7181, 0.8787], ["O", 0.6085, 0.1847, 0.6897], ["O", 0.4388, 0.041, 0.875], ["Sn", 0.1447, 0.8187, 0.7489], ["O", 0.5819, 0.1394, 0.4301], ["O", 0.2914, 0.7994, 0.7111], ["O", 0.0602, 0.0638, 0.4524], ["O", 0.0254, 0.9237, 0.7878], ["O", 0.7767, 0.0276, 0.6461], ["O", 0.2164, 0.5181, 0.9514], ["O", 0.3594, 0.0275, 0.9536], ["Sn", 0.4903, 0.8174, 0.5908], ["O", 0.5647, 0.1971, 0.7878], ["O", 0.3367, 0.7531, 0.4649], ["Sn", 0.8424, 0.9218, 0.7942], ["O", 0.6625, 0.9869, 0.9532], ["O", 0.0505, 0.5976, 0.8723], ["O", 0.8733, 0.8868, 0.9782], ["O", 0.3068, 0.1677, 0.7993], ["O", 0.7433, 0.7267, 0.4794], ["O", 0.2403, 0.0391, 0.5301], ["O", 0.6158, 0.6402, 0.9809], ["Sn", 0.0303, 0.0454, 0.9082], ["Sn", 0.2426, 0.9578, 0.6663], ["O", 0.2717, 0.5138, 0.8692], ["O", 0.7077, 0.4049, 0.5224], ["O", 0.5422, 0.3569, 0.6138], ["O", 0.1565, 0.7133, 0.8015], ["O", 0.1176, 0.9728, 0.7129], ["O", 0.9897, 0.714, 0.9374], ["O", 0.9213, 0.5603, 0.6337], ["O", 0.0739, 0.2059, 0.7832], ["O", 0.0151, 0.3416, 0.9488], ["O", 0.9217, 0.1446, 0.8753], ["O", 0.1801, 0.2447, 0.7115], ["O", 0.5823, 0.9594, 0.5653], ["O", 0.2326, 0.2493, 0.9077], ["O", 0.7459, 0.3822, 0.6476], ["La", 0.2529, 0.7264, 0.9297], ["Sn", 0.0026, 0.7066, 0.6619], ["O", 0.4956, 0.6519, 0.885], ["Sn", 0.8792, 0.63, 0.7628], ["O", 0.384, 0.373, 0.9847], ["O", 0.007, 0.5057, 0.7807], ["O", 0.2385, 0.4257, 0.7815], ["Sn", 0.5727, 0.5845, 0.7563], ["O", 0.8355, 0.5621, 0.7077], ["O", 0.039, 0.3535, 0.6433], ["O", 0.8389, 0.7742, 0.6586]]}, "definitions": "The barrier for holes is the channel's valence edge less the insulator's, and that for electrons is the insulator's conduction edge less the channel's. By our own rule, the glass's valence edge passes over one filled level for every 20 anions, which in oxides usually puts it 0.2 to 0.7 eV under the highest, and with nitrogen can put it further. Its conduction edge passes over up to as many empty levels that are spread over fewer than ten atoms.", "run_times": ["r²SCAN and HSE06 on the channel's crystal in our DFT code (8 atoms): 40 s on 16 vCPUs (AMD EPYC).", "melt, quench and vibrations of the glass with PET-MAD, 6 runs (109 atoms): 833 to 1,962 s each on 4 vCPUs (AMD EPYC, Intel Xeon).", "r²SCAN relaxation of the glass in our DFT code, 6 runs (109 atoms): 320 to 971 s each on 16 vCPUs (Intel Xeon).", "levels of the glass in our DFT code, once with HSE06 and twice with dielectric-dependent PBE0, 6 runs (109 atoms): 353 to 1,019 s each on 16 vCPUs (AMD EPYC, Intel Xeon).", "melt and quench of the insulator on the channel with PET-MAD, 10 runs (228 atoms): 591 to 2,009 s each on 16 vCPUs (AMD EPYC, Intel Xeon).", "r²SCAN relaxation of the stack in our DFT code, 10 runs (228 atoms): 285 to 948 s each on 16 vCPUs (AMD EPYC, Intel Xeon)."]}